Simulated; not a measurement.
{"formula": "ZnFeSnO4", "space_group": "Imma", "property": "infrared spectrum", "method": {"name": "r²SCAN+U (U = 2.5 eV on Fe), from the harmonic vibrations at Γ and the Born charges, with those charges from Berry phases, and with the electronic permittivity in HSE06", "program": "dft", "known_error": "In our tests of r²SCAN on 200 measured infrared and Raman lines of 41 crystals, half of the frequencies were within 1.6% and nine in ten within 7%, soft ones worst, but no intensity was compared with a measurement; none of those tests was on a magnet."}, "notes": ["In our tests HSE06's electronic permittivity was 5% below the measured one in MnO, and 7 to 25% below PBEsol+U's in four oxides.", "By symmetry, the optical modes are 5Ag + 2B1g + 4B2g + 4B3g, seen in Raman spectra alone; 8B1u + 6B2u + 6B3u, seen in infrared spectra alone; and 4Au, seen in neither.", "Only a few kinds of bond are examined in naming a mode's motion, so it may also stretch others.", "The lines are at their harmonic, transverse frequencies. Stability away from Γ wasn't calculated. Intensities are areas, averaged over directions and for a mole of the formula as it's written. A relative one has the largest as 100, and is null where symmetry forbids the line. Brackets give the direction of the field that is absorbed. Only the main shares of the kinetic energy are given.", "The values leave out spin–orbit coupling.", "The remaining notes are on the crystal's structure and ground state.", "In our tests on oxides, the gap in r²SCAN with a U missed measured ones by 0.5 eV on average, and was about as often too wide as too narrow.", "r²SCAN+U can choose the wrong magnetic order, or give one to a crystal that really has none."], "caution": "The crystal's structure or ground state is in some doubt; see the notes after the results.", "values": {"infrared_active_lines": 20, "strongest_line_cm-1": 390, "its_intensity_km_per_mol": 1431, "total_intensity_km_per_mol": 4002, "highest_polar_longitudinal_frequency_cm-1": 662, "lines": [{"frequency_cm-1": 85, "symmetry": "B1g", "relative_intensity": null, "raman_active": true, "kinetic_energy": "O 100%"}, {"frequency_cm-1": 114, "symmetry": "Au", "relative_intensity": null, "raman_active": false, "kinetic_energy": "Sn 72%, Fe 20%"}, {"frequency_cm-1": 115, "symmetry": "B2u (∥ b)", "relative_intensity": 0, "raman_active": false, "kinetic_energy": "Sn 65%, Fe 23%"}, {"frequency_cm-1": 118, "symmetry": "B3u (∥ a)", "relative_intensity": 0, "raman_active": false, "kinetic_energy": "Fe 74%, Sn 16%"}, {"frequency_cm-1": 149, "symmetry": "B2u (∥ b)", "relative_intensity": 0, "raman_active": false, "kinetic_energy": "Zn 45%, Sn 43%"}, {"frequency_cm-1": 154, "symmetry": "B1u (∥ c)", "relative_intensity": 1, "raman_active": false, "kinetic_energy": "Zn 46%, Fe 23%, Sn 22%"}, {"frequency_cm-1": 158, "symmetry": "B3u (∥ a)", "relative_intensity": 5, "raman_active": false, "kinetic_energy": "Zn 60%, Fe 23%"}, {"frequency_cm-1": 167, "symmetry": "B2g", "relative_intensity": null, "raman_active": true, "kinetic_energy": "Zn 96%"}, {"frequency_cm-1": 167, "symmetry": "B3g", "relative_intensity": null, "raman_active": true, "kinetic_energy": "Zn 90%"}, {"frequency_cm-1": 169, "symmetry": "Ag", "relative_intensity": null, "raman_active": true, "kinetic_energy": "Zn 92%"}, {"frequency_cm-1": 196, "symmetry": "B1u (∥ c)", "relative_intensity": 0, "raman_active": false, "kinetic_energy": "Fe 71%, Sn 21%"}, {"frequency_cm-1": 207, "symmetry": "Au", "relative_intensity": null, "raman_active": false, "kinetic_energy": "Fe 74%, Sn 23%"}, {"frequency_cm-1": 273, "symmetry": "B3u (∥ a)", "relative_intensity": 9, "raman_active": false, "kinetic_energy": "Fe 64%, Sn 17%"}, {"frequency_cm-1": 274, "symmetry": "B3g", "relative_intensity": null, "raman_active": true, "kinetic_energy": "O 93%"}, {"frequency_cm-1": 283, "symmetry": "B1u (∥ c)", "relative_intensity": 5, "raman_active": false, "kinetic_energy": "Sn 42%, Fe 27%, Zn 25%"}, {"frequency_cm-1": 293, "symmetry": "B2u (∥ b)", "relative_intensity": 0, "raman_active": false, "kinetic_energy": "Fe 43%, Zn 28%, Sn 25%"}, {"frequency_cm-1": 306, "symmetry": "B2g", "relative_intensity": null, "raman_active": true, "kinetic_energy": "O 97%"}, {"frequency_cm-1": 321, "symmetry": "B3u (∥ a)", "relative_intensity": 33, "raman_active": false, "kinetic_energy": "O 77%, Fe 16%"}, {"frequency_cm-1": 334, "symmetry": "B1u (∥ c)", "relative_intensity": 8, "raman_active": false, "kinetic_energy": "Fe 51%, Sn 37%"}, {"frequency_cm-1": 341, "symmetry": "Ag", "relative_intensity": null, "raman_active": true, "kinetic_energy": "O 93%"}, {"frequency_cm-1": 361, "symmetry": "B3u (∥ a)", "relative_intensity": 3, "raman_active": false, "kinetic_energy": "O 90%"}, {"frequency_cm-1": 371, "symmetry": "B1u (∥ c)", "relative_intensity": 44, "raman_active": false, "kinetic_energy": "O 72%, Sn 25%"}, {"frequency_cm-1": 384, "symmetry": "Au", "relative_intensity": null, "raman_active": false, "kinetic_energy": "O 91%"}, {"frequency_cm-1": 390, "symmetry": "B2u (∥ b)", "relative_intensity": 100, "raman_active": false, "kinetic_energy": "O 78%", "motion": "stretches Sn–O"}, {"frequency_cm-1": 391, "symmetry": "B1g", "relative_intensity": null, "raman_active": true, "kinetic_energy": "O 100%", "motion": "stretches Sn–O"}, {"frequency_cm-1": 427, "symmetry": "B2g", "relative_intensity": null, "raman_active": true, "kinetic_energy": "O 99%", "motion": "stretches Sn–O and Zn–O"}, {"frequency_cm-1": 436, "symmetry": "B3g", "relative_intensity": null, "raman_active": true, "kinetic_energy": "O 97%", "motion": "stretches Sn–O and Zn–O"}, {"frequency_cm-1": 459, "symmetry": "B2u (∥ b)", "relative_intensity": 2, "raman_active": false, "kinetic_energy": "O 91%", "motion": "stretches Sn–O"}, {"frequency_cm-1": 477, "symmetry": "Ag", "relative_intensity": null, "raman_active": true, "kinetic_energy": "O 99%", "motion": "stretches Sn–O"}, {"frequency_cm-1": 487, "symmetry": "B1u (∥ c)", "relative_intensity": 0, "raman_active": false, "kinetic_energy": "O 93%"}, {"frequency_cm-1": 492, "symmetry": "B3u (∥ a)", "relative_intensity": 36, "raman_active": false, "kinetic_energy": "O 85%", "motion": "stretches Sn–O and Zn–O"}, {"frequency_cm-1": 494, "symmetry": "B2g", "relative_intensity": null, "raman_active": true, "kinetic_energy": "O 100%"}, {"frequency_cm-1": 503, "symmetry": "Au", "relative_intensity": null, "raman_active": false, "kinetic_energy": "O 97%", "motion": "stretches Sn–O"}, {"frequency_cm-1": 536, "symmetry": "Ag", "relative_intensity": null, "raman_active": true, "kinetic_energy": "O 100%"}, {"frequency_cm-1": 547, "symmetry": "B1u (∥ c)", "relative_intensity": 26, "raman_active": false, "kinetic_energy": "O 92%", "motion": "stretches Sn–O"}, {"frequency_cm-1": 566, "symmetry": "B2u (∥ b)", "relative_intensity": 3, "raman_active": false, "kinetic_energy": "O 88%", "motion": "stretches Sn–O"}, {"frequency_cm-1": 593, "symmetry": "B3g", "relative_intensity": null, "raman_active": true, "kinetic_energy": "O 100%", "motion": "stretches Sn–O"}, {"frequency_cm-1": 624, "symmetry": "B1u (∥ c)", "relative_intensity": 4, "raman_active": false, "kinetic_energy": "O 96%", "motion": "stretches Sn–O and Zn–O"}, {"frequency_cm-1": 631, "symmetry": "Ag", "relative_intensity": null, "raman_active": true, "kinetic_energy": "O 100%", "motion": "stretches Zn–O and Sn–O"}]}, "structure": {"cell": {"a": 5.964, "b": 6.271, "c": 8.805}, "sites": [["Zn", "4e", 0, 0.25, 0.6419], ["Fe", "4c", 0.25, 0.25, 0.25], ["Sn", "4a", 0, 0, 0], ["O", "8h", 0, 0.0118, 0.232], ["O", "8i", 0.2343, 0.25, 0.0005]], "relaxed_in": "r²SCAN+U (U = 2.5 eV on Fe)", "starting_structure": "a calculated one from the Alexandria database"}, "ground_state": {"method": "r²SCAN+U", "program": "dft", "energy_above_hull_meV_per_atom": 1, "magnetic_order": "antiferromagnetic"}, "notes_on_the_results": {"notes": ["The Born charges, as means over directions and each element's atoms, are 2.33 for Zn, 2.12 for Fe, 3.80 for Sn and −2.06 for O. A line's dipole needn't follow from the mean Born charges, since their principal values run from 1.58 to 2.59 for Fe and from 3.15 to 4.50 for Sn.", "The remaining notes are on the crystal's structure and ground state.", "The lowest calculated mixture of competing phases rests on the fitted energy of Fe, with which that metal's compounds are usually off by 0.1 eV for each of its atoms, and seldom by over 0.3. Alloys and other metal-rich compounds of Fe are left out in r²SCAN+U, and one of them might lower the mixture."]}, "run_times": {"this_property": ["r²SCAN+U finite-difference Γ-point phonons with their ground state (28 atoms, 120 k-points, spin-polarised): 66 min on 16 vCPUs (AMD EPYC).", "r²SCAN+U single point with Berry-phase polarisation, 16 runs (28 atoms, 210 k-points, spin-polarised): 25 s to 3.9 min each on 16 vCPUs (AMD EPYC), summing to 43 min.", "HSE06 single point (28 atoms, 24 k-points, spin-polarised): 7.3 min on 16 vCPUs (AMD EPYC).", "HSE06 DFPT permittivity and Born charges with their ground state (28 atoms, 24 k-points, spin-polarised): 47 min on 32 vCPUs (AMD EPYC).", "Together these used 56 vCPU-hours."]}}